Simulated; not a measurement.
{"formula": "Ba4La2Ti3Nb2O18", "space_group": "R-3m", "property": "band gap", "method": {"name": "HSE06, without phonons or spin–orbit coupling, but for the values that name the coupling", "program": "dft", "known_error": "In our tests on 25 oxides of early transition metals to which it gave 2 to 4 eV, HSE06 missed the measured gap, mostly an edge of absorption, by 0.4 eV on average, and was usually too wide."}, "structure": {"cell": {"a": 5.668, "c": 41.591}, "sites": [["Ba", "6c", 0, 0, 0.1879], ["Ba", "6c", 0, 0, 0.3603], ["La", "6c", 0, 0, 0.0852], ["Ti", "3a", 0, 0, 0], ["Ti", "6c", 0, 0, 0.2778], ["Nb", "6c", 0, 0, 0.4468], ["O", "18h", 0.1627, 0.8373, 0.1333], ["O", "18h", 0.163, 0.837, 0.9717], ["O", "18h", 0.1645, 0.8355, 0.2523]], "relaxed_in": "r²SCAN", "starting_structure": "a calculated one from the Materials Project"}, "values": {"band_gap_eV": 3.83, "gap_type": "direct", "valence_top_at": "Γ", "conduction_bottom_at": "Γ", "least_direct_gap_eV": 3.83, "band_gap_with_spin_orbit_eV": 3.83}, "ground_state": {"method": "r²SCAN", "program": "dft", "energy_above_hull_meV_per_atom": 22, "band_gap_eV": 2.74, "magnetic_order": "none"}, "notes_on_the_results": {"notes": ["Spin–orbit coupling doesn't change the gap in r²SCAN on this structure, and so is taken not to change HSE06's."]}, "run_times": {"this_property": ["HSE06 single point with band energies (29 atoms, 32 k-points, bands at 1 k-point): 52 s on 16 vCPUs (AMD EPYC).", "r²SCAN+SOC single point with band energies (29 atoms, 32 k-points, with a search for the band edges over many further k-points): 20 s on 16 vCPUs (AMD EPYC).", "Together these used 19 vCPU-minutes.", "Of these, the runs added for a study of the band edges with spin–orbit coupling (methods run: r²SCAN+SOC) used 5.3 vCPU-minutes.", "A calculation may also rest on runs that weren't added for it."]}}